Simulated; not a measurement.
{"formula": "Ba4Bi2O9", "space_group": "P-1", "property": "vacancy", "of": {"defect": "Ba vacancy", "charge": 0}, "method": {"name": "r²SCAN supercell, relaxed in a fixed cell", "program": "dft", "known_error": "In 25 pure metals the vacancy's energy was 0.3 eV from the measured one on average and up to 1.1 eV off, and five vacancies other than O's in compounds with a gap were 0.2 to 1.1 eV too low; no alloy or metallic compound was checked, and of magnetic compounds only two oxides, whose O vacancies were 0.3 and 0.9 eV too high."}, "notes": ["Only the neutral defect was calculated, though in a crystal with a gap a charged one may cost less.", "An element's sites are numbered in the order in which the structure lists them.", "The values leave out spin–orbit coupling.", "The remaining notes are on the crystal's structure and ground state.", "The gap in r²SCAN is typically 20 to 30% too narrow, by our tests."], "caution": "Some of these results are doubtful; see the notes after them.", "values": {"formation_energy_with_its_atom_put_in_its_element_eV": null, "element_as": null, "change_of_net_moment_muB": null}, "structure": {"cell": {"a": 6.242, "b": 8.797, "c": 11.012, "alpha": 113.94, "beta": 105.86, "gamma": 90.93}, "sites": [["Ba", "2i", 0.151, 0.3879, 0.3097], ["Ba", "2i", 0.1507, 0.9104, 0.3111], ["Ba", "2i", 0.3263, 0.3265, 0.6594], ["Ba", "2i", 0.4948, 0.7435, 0.9952], ["Bi", "1a", 0, 0, 0], ["Bi", "1c", 0, 0.5, 0], ["Bi", "2i", 0.3484, 0.8445, 0.6771], ["O", "2i", 0.0547, 0.7604, 1.0048], ["O", "2i", 0.0675, 0.8115, 0.5141], ["O", "2i", 0.1261, 0.9347, 0.8263], ["O", "2i", 0.2238, 0.425, 0.8883], ["O", "2i", 0.2553, 0.5732, 0.1871], ["O", "2i", 0.2858, 0.6229, 0.687], ["O", "2i", 0.3267, 0.112, 0.1364], ["O", "2i", 0.4318, 0.2324, 0.4375], ["O", "2i", 0.4349, 0.0906, 0.7291]], "relaxed_in": "r²SCAN", "starting_structure": "a guess, made by putting other elements into another crystal's structure, and relaxing or resizing it with learned potentials"}, "ground_state": {"method": "r²SCAN", "program": "dft", "energy_above_hull_meV_per_atom": 0, "magnetic_order": "none"}, "notes_on_the_results": {"notes": ["Those differ slightly, which adds to the error of any difference between the runs, and can by itself fail a check.", "Another defect let the crystal relax to a form that is 4 meV per atom lower, so the crystal is unstable at 0 K, and these numbers are for the undistorted form.", "Its energy isn't settled. Of the 30 atoms over 5.1 Å away, it moves 5 by more than the 0.5 Å that is allowed. The largest such move is O's 1.04 Å, so the supercell may be too small for it, or the crystal unstable. With the atom put back, the supercell doesn't return to the crystal's state, but stays 0.59 eV above it. In a supercell of 60 atoms that repeats every 10.7 Å, the calculation gave 7.58 eV for the vacancy on Ba4, against bcc Ba (space group Im-3m). Relaxed again without the vacancy, the supercell stays 0.59 eV above the undistorted crystal, so the vacancy is set against the undistorted one, with only 0.05 eV taken off for that. A lone vacancy's energy in this crystal may be very different, so nothing here counts as a value. A learned potential (PET-OMat) finds the crystal itself ready to distort, which may be its own error, so DFT started from the undistorted crystal. There was no general search for other minima, and one may be lower. 12 further starting structures for DFT, on three of the sites, had a new bond between two of the vacancy's anions. Those gave no clearly lower form."]}, "run_times": {"this_property": ["The learned potential PET-OMat, relaxations of a supercell with a vacancy (59 atoms, 4 defect positions): 2.4 min on 16 vCPUs (AMD EPYC).", "r²SCAN relaxation in a fixed cell, 20 runs (8 k-points): from 51 s (59 atoms, 12 steps) to 4.1 min (59 atoms, 24 steps) on 16 vCPUs (Intel Xeon), summing to 35 min.", "r²SCAN single point, 36 runs: from 23 s (30 atoms, 54 k-points) to 2.4 min (59 atoms, 8 k-points, spin-polarised) on 16 vCPUs, summing to 35 min.", "r²SCAN single point (30 atoms, 16 k-points): 28 s on 4 vCPUs (Intel Xeon).", "r²SCAN single point, 5 runs (59 atoms, 8 k-points, spin-polarised): 1.8 to 2.8 min each on 16 vCPUs, summing to 12 min.", "Together these used 23 vCPU-hours.", "Its runs, timed or not, include those on the perfect crystal, but not any shared ones behind its element's energy."]}}